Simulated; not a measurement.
{"material": "amorphous SiO₂/largely crystalline HfO₂ with an oxide layer of 75% Cs and 25% Pb", "family": "dipole layers between amorphous silica and largely crystalline hafnia", "design": {"dopant": "Cs", "codopant": "Pb", "share": 25}, "added_cations_1e14_per_cm2": {"Cs": 5.44, "Pb": 1.81}, "method": "Learned potentials made this structure. NEP89 quenched the two films, and PET-MAD relaxed them, and then, with every mass set to 25 u, melted the middle of the stack at 5000 K, held it at 3200 K for 4.5 ps, cooled it to 1400 K in 9 ps and then to 100 K, and relaxed it. r²SCAN at 500 eV (PAW, Γ point, dipole correction) then relaxed it for up to 12 steps, towards 0.12 eV/Å. Atoms tagged 0 stayed where the potentials put them, and those tagged 2 moved as one body. The undoped stacks' and crystalline oxides' values were calculated beforehand in the DFT code, with the same PAW files. A threshold shift is the vacuum step of a blank, which is the same stack with a layer of HfO₂, less this stack's.", "check_against_measurements": "This method missed its check: for six elements, differences between mean shifts were 0.32 V off, where 0.25 was allowed and predicting no change gives 0.44. That supports a large change's direction, and not its size. The other quantities are unchecked. No measured shift was compared for Cs. No measured shift was compared for Pb.", "limits": "There is no silicon channel, gate metal or fixed charge, and the layer was put at the interface by hand. The potentials have no explicit long-range electrostatics. PET-MAD's energies favour large dipoles more than r²SCAN's do, so it probably exaggerates differences between layers. The slab's free faces can set its gap. The melt's height is fixed by an assumed volume for each oxide, which the added thickness mostly repeats.", "note": "This is one small glass. Its step scatters from glass to glass by 0.6 to 1.2 V, depending on the layer, so only the mean of many is a prediction. A state's shares are as the DFT code divides it among the atoms, and another division would give other shares.", "zero_of_the_shifts": "The blank only adds HfO₂ to HfO₂, which should shift nothing, yet its vacuum step lies 0.26 ± 0.05 V from that of the stack with no layer, for an unknown cause. So the zero of these shifts is unsure by about that much, and those from the blank were mostly more negative than the measured ones.", "threshold_shift_of_all_cells_V": {"mean": -2.036, "standard_error": 0.105, "cells": 127, "mean_from_the_stack_with_no_layer": -1.767}, "r2SCAN": {"vacuum_step_hafnia_less_silica_eV": 1.829, "slab_gap_eV": 1.99, "highest_filled_state_shares": {"O": 0.81, "Si": 0.0, "Hf": 0.04, "Pb": 0.13, "Cs": 0.01}, "lowest_empty_state_shares": {"O": 0.68, "Si": 0.24, "Hf": 0.0, "Pb": 0.0, "Cs": 0.08}, "threshold_shift_V": -3.225, "largest_force_left_eV_per_angstrom": 0.109, "dopants": {"Cs": {"effective_coordination_number": 4.56, "oxygen_bond_angstrom": 3.027, "share_of_its_oxygens_on_Si": 0.43, "share_of_its_oxygens_on_Hf": 0.62}, "Pb": {"effective_coordination_number": 4.51, "oxygen_bond_angstrom": 2.366, "share_of_its_oxygens_on_Si": 0.0, "share_of_its_oxygens_on_Hf": 1.0}}, "Si_O_Si_bridges": 47, "oxygens_on_one_Si": 3, "O_O_bonds": 0}, "structure_from_the_learned_potentials": {"cell_angstrom": [10.5, 10.5, 30.0], "elements": "O O Si O Si O O O O O Si Si O O O O O O O Si O O Si O O O O O Si O O O O Si O Si O Si O O Si O O O Si O O O Si O Si Si Si Si Si O O O O O O O O O Si Si Si Si O Si O Si O O O Hf O O O O O O O Hf Hf O O O O O Hf Hf O O O O O O Hf Hf O O Hf O Hf O O Hf Hf O Hf Hf O O Hf O Hf O O Hf O O O O O O Hf O Hf O O Hf O O O Hf O Hf Hf O O Hf Hf O Pb O Cs Cs Cs O Cs O Cs O O Pb Cs", "tags": "1110110010000111110001001100101010111010100110110100000000110000011111112122121211122221112122111121111112211221122212222121222211221112112221121111111111111", "positions_angstrom": [[3.055, 3.341, 11.453], [10.271, 4.603, 9.402], [1.362, 0.725, 9.192], [2.556, 7.418, 8.549], [3.81, 1.801, 11.073], [8.066, 1.894, 10.751], [2.048, 0.667, 7.722], [3.734, 3.728, 5.788], [1.285, 9.637, 9.681], [0.396, 8.59, 7.504], [4.088, 7.032, 8.198], [5.14, 9.681, 6.669], [4.251, 5.845, 7.111], [3.429, 9.199, 15.815], [5.071, 0.616, 14.948], [7.368, 3.961, 12.156], [0.34, 7.225, 9.87], [1.048, 5.268, 11.563], [7.866, 5.01, 7.399], [4.957, 4.532, 6.472], [5.914, 10.472, 7.871], [8.308, 10.433, 9.033], [1.022, 4.642, 8.362], [4.654, 8.32, 7.408], [5.756, 9.93, 12.631], [6.416, 9.044, 10.114], [7.579, 8.41, 7.7], [7.849, 2.363, 8.138], [6.797, 2.521, 11.616], [9.134, 9.117, 5.627], [6.56, 1.788, 13.056], [1.551, 3.405, 7.45], [7.156, 4.479, 9.711], [1.189, 8.236, 8.852], [3.9, 1.331, 12.688], [10.374, 5.809, 10.521], [4.397, 8.19, 11.447], [7.139, 3.821, 8.218], [3.605, 5.821, 11.578], [9.204, 5.132, 5.256], [2.532, 4.756, 10.968], [6.347, 9.361, 5.594], [3.873, 10.435, 5.996], [2.314, 4.906, 9.355], [5.255, 9.555, 11.129], [7.524, 7.031, 5.513], [6.302, 6.258, 11.587], [2.313, 1.459, 10.268], [2.306, 0.413, 6.138], [4.367, 0.22, 10.506], [7.704, 5.474, 5.85], [7.001, 9.549, 8.694], [0.225, 5.644, 5.644], [2.143, 3.384, 5.908], [7.676, 8.526, 6.074], [5.615, 3.677, 7.689], [6.231, 4.824, 5.444], [2.024, 1.841, 5.405], [4.964, 6.582, 9.445], [10.346, 1.446, 9.254], [0.423, 7.21, 5.188], [0.58, 5.734, 7.237], [1.295, 9.807, 5.472], [1.266, 4.502, 5.079], [0.193, 8.676, 5.912], [4.848, 6.694, 11.035], [7.448, 5.198, 11.119], [8.682, 1.468, 9.278], [8.916, 5.908, 11.209], [5.293, 0.817, 13.38], [2.444, 1.147, 15.23], [3.68, 0.262, 15.855], [9.166, 6.858, 23.086], [7.332, 6.297, 17.355], [7.416, 9.61, 24.86], [5.669, 8.322, 24.48], [3.997, 0.26, 21.18], [2.17, 4.338, 22.896], [3.833, 8.267, 20.692], [3.92, 1.928, 24.919], [7.386, 5.437, 21.163], [9.008, 2.731, 19.212], [7.474, 8.188, 21.01], [9.172, 3.079, 24.484], [0.418, 0.494, 23.386], [5.674, 4.33, 22.9], [0.422, 1.928, 24.913], [5.836, 0.128, 19.27], [0.358, 0.271, 21.209], [0.548, 3.041, 20.755], [9.167, 8.322, 24.479], [9.145, 9.32, 20.766], [3.913, 9.612, 24.854], [7.417, 7.17, 24.907], [3.89, 4.095, 16.774], [2.144, 0.456, 19.343], [5.808, 2.616, 19.131], [9.226, 7.984, 19.12], [7.418, 5.739, 23.38], [7.443, 1.49, 19.743], [7.475, 0.218, 21.288], [1.826, 5.458, 19.182], [5.692, 9.189, 20.74], [3.943, 5.368, 21.27], [2.117, 9.405, 20.722], [3.915, 7.172, 24.906], [3.918, 4.367, 24.852], [2.194, 4.343, 20.776], [0.291, 1.546, 19.477], [0.413, 9.613, 24.851], [3.916, 5.741, 23.38], [7.442, 6.685, 19.304], [5.898, 8.002, 19.091], [7.422, 1.926, 24.921], [3.918, 0.494, 23.392], [0.42, 4.369, 24.848], [2.385, 2.856, 16.409], [5.672, 9.58, 22.902], [2.168, 6.86, 23.082], [5.672, 3.076, 24.487], [2.171, 1.608, 23.098], [9.135, 0.233, 19.198], [5.668, 6.854, 23.09], [0.378, 8.224, 21.19], [2.165, 9.584, 22.896], [9.17, 4.333, 22.897], [2.171, 3.08, 24.482], [5.671, 1.605, 23.105], [4.104, 1.261, 19.348], [3.642, 2.986, 20.317], [9.168, 1.608, 23.1], [7.419, 0.491, 23.393], [0.39, 5.507, 21.324], [9.267, 5.461, 19.323], [1.428, 3.946, 15.192], [2.167, 8.324, 24.476], [1.708, 8.208, 19.048], [5.604, 4.095, 20.744], [0.417, 5.743, 23.374], [7.422, 4.366, 24.855], [9.162, 9.583, 22.9], [9.117, 4.118, 20.781], [0.342, 6.828, 19.726], [0.418, 7.173, 24.902], [6.052, 4.184, 17.207], [5.755, 5.266, 19.171], [0.564, 9.569, 16.892], [3.29, 6.196, 14.938], [2.01, 9.411, 12.73], [5.374, 2.495, 10.82], [0.338, 2.619, 12.988], [7.363, 2.932, 21.141], [6.695, 9.03, 16.6], [1.039, 2.369, 17.793], [3.92, 1.062, 17.278], [3.813, 6.952, 18.79], [9.561, 4.522, 16.677]]}, "structure_after_r2SCAN": {"cell_angstrom": [10.5, 10.5, 30.0], "elements": "O O Si O Si O O O O O Si Si O O O O O O O Si O O Si O O O O O Si O O O O Si O Si O Si O O Si O O O Si O O O Si O Si Si Si Si Si O O O O O O O O O Si Si Si Si O Si O Si O O O Hf O O O O O O O Hf Hf O O O O O Hf Hf O O O O O O Hf Hf O O Hf O Hf O O Hf Hf O Hf Hf O O Hf O Hf O O Hf O O O O O O Hf O Hf O O Hf O O O Hf O Hf Hf O O Hf Hf O Pb O Cs Cs Cs O Cs O Cs O O Pb Cs", "tags": "1110110010000111110001001100101010111010100110110100000000110000011111112122121211122221112122111121111112211221122212222121222211221112112221121111111111111", "positions_angstrom": [[3.031, 3.325, 11.458], [10.262, 4.592, 9.383], [1.348, 0.723, 9.194], [2.556, 7.418, 8.549], [3.782, 1.772, 11.07], [8.009, 1.862, 10.76], [2.048, 0.667, 7.722], [3.734, 3.728, 5.788], [1.276, 9.636, 9.669], [0.396, 8.59, 7.504], [4.088, 7.032, 8.198], [5.14, 9.681, 6.669], [4.251, 5.845, 7.111], [3.232, 8.912, 15.419], [4.888, 0.47, 14.94], [7.312, 3.93, 12.154], [0.327, 7.207, 9.845], [1.034, 5.254, 11.554], [7.866, 5.01, 7.399], [4.957, 4.532, 6.472], [5.914, 10.472, 7.871], [8.308, 10.434, 9.011], [1.022, 4.642, 8.362], [4.654, 8.32, 7.408], [5.73, 9.912, 12.6], [6.405, 9.047, 10.1], [7.579, 8.41, 7.7], [7.849, 2.363, 8.138], [6.736, 2.48, 11.651], [9.134, 9.117, 5.627], [6.459, 1.76, 13.088], [1.551, 3.405, 7.45], [7.159, 4.474, 9.703], [1.189, 8.236, 8.852], [3.835, 1.274, 12.66], [10.364, 5.79, 10.516], [4.371, 8.177, 11.39], [7.139, 3.821, 8.218], [3.6, 5.802, 11.556], [9.204, 5.132, 5.256], [2.518, 4.739, 10.974], [6.347, 9.361, 5.594], [3.873, 10.435, 5.996], [2.307, 4.899, 9.351], [5.221, 9.548, 11.109], [7.524, 7.031, 5.513], [6.301, 6.254, 11.569], [2.311, 1.482, 10.22], [2.306, 0.413, 6.138], [4.345, 0.208, 10.461], [7.704, 5.474, 5.85], [7.001, 9.549, 8.694], [0.225, 5.644, 5.644], [2.143, 3.384, 5.908], [7.676, 8.526, 6.074], [5.615, 3.677, 7.689], [6.231, 4.824, 5.444], [2.024, 1.841, 5.405], [4.966, 6.563, 9.43], [10.328, 1.44, 9.254], [0.423, 7.21, 5.188], [0.58, 5.734, 7.237], [1.295, 9.807, 5.472], [1.266, 4.502, 5.079], [0.193, 8.676, 5.912], [4.84, 6.68, 11.027], [7.434, 5.169, 11.129], [8.663, 1.466, 9.299], [8.906, 5.88, 11.209], [5.199, 0.749, 13.404], [2.21, 0.874, 15.065], [3.427, -0.036, 15.702], [8.642, 6.051, 23.066], [6.775, 5.532, 17.322], [6.893, 8.804, 24.84], [5.145, 7.515, 24.46], [3.486, -0.521, 21.154], [1.647, 3.531, 22.877], [3.325, 7.485, 20.743], [3.397, 1.121, 24.899], [6.873, 4.641, 21.154], [8.496, 1.94, 19.187], [6.968, 7.377, 20.985], [8.649, 2.272, 24.465], [-0.106, -0.313, 23.366], [5.151, 3.523, 22.88], [-0.102, 1.121, 24.894], [5.31, -0.663, 19.227], [-0.153, -0.53, 21.162], [0.02, 2.228, 20.737], [8.643, 7.516, 24.459], [8.637, 8.524, 20.744], [3.39, 8.805, 24.834], [6.894, 6.364, 24.887], [3.487, 3.551, 16.838], [1.643, -0.363, 19.284], [5.281, 1.829, 19.184], [8.708, 7.195, 19.083], [6.894, 4.932, 23.36], [6.926, 0.702, 19.735], [6.948, -0.594, 21.253], [1.24, 4.589, 19.129], [5.181, 8.412, 20.729], [3.415, 4.59, 21.196], [1.599, 8.596, 20.705], [3.392, 6.366, 24.886], [3.394, 3.561, 24.832], [1.643, 3.535, 20.766], [-0.227, 0.752, 19.454], [-0.11, 8.807, 24.831], [3.393, 4.934, 23.36], [6.941, 5.908, 19.326], [5.378, 7.21, 19.089], [6.899, 1.119, 24.901], [3.395, -0.313, 23.372], [-0.104, 3.562, 24.828], [1.956, 2.358, 16.517], [5.148, 8.774, 22.882], [1.645, 6.054, 23.062], [5.149, 2.27, 24.467], [1.647, 0.802, 23.078], [8.626, -0.56, 19.163], [5.144, 6.048, 23.07], [-0.138, 7.415, 21.16], [1.642, 8.777, 22.876], [8.647, 3.526, 22.877], [1.648, 2.273, 24.462], [5.148, 0.798, 23.085], [3.584, 0.482, 19.357], [3.086, 2.191, 20.297], [8.645, 0.802, 23.081], [6.896, -0.316, 23.373], [-0.142, 4.71, 21.292], [8.73, 4.662, 19.291], [1.033, 3.526, 15.33], [1.644, 7.518, 24.456], [1.207, 7.395, 19.023], [5.105, 3.288, 20.752], [-0.106, 4.936, 23.355], [6.899, 3.56, 24.835], [8.639, 8.777, 22.88], [8.606, 3.323, 20.767], [-0.183, 6.03, 19.688], [-0.105, 6.366, 24.882], [5.642, 3.45, 17.225], [5.311, 4.456, 19.181], [0.401, 8.9, 16.876], [2.948, 5.728, 15.164], [1.904, 9.101, 12.887], [5.338, 2.479, 10.816], [0.454, 2.31, 13.023], [6.873, 2.128, 21.139], [6.281, 8.359, 16.702], [0.577, 1.612, 17.771], [3.47, 0.528, 17.229], [3.346, 6.028, 18.961], [9.033, 3.698, 16.672]]}, "run_times": ["melt and quench of 2 cells with the learned potential PET-MAD, 64 runs (157 atoms): 2,016 to 4,639 s each on 4 vCPUs (AMD EPYC, Intel Xeon).", "r²SCAN relaxation, 127 runs (157 atoms): 111 to 1,214 s each on 16 vCPUs (AMD EPYC, Intel Xeon).", "HSE06 single point, 4 runs (157 atoms): 427 to 659 s each on 16 vCPUs (AMD EPYC)."]}